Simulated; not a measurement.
{"formula": "LaScNi2Al4", "space_group": "Amm2", "property": "plasma frequency and Fermi velocity", "method": {"name": "r²SCAN", "program": "The DFT code and BoltzTraP2 26.3.1", "known_error": "In our tests on 28 metals, its plasma frequencies missed the measured ones by 13% in the median and were mostly too high, most of all in the magnets Fe and FeSn, at 1.7 and 2.6 times the measured."}, "notes": ["BoltzTraP2 interpolated the bands from 630 irreducible k-points. The sums over the Fermi surface are at 300 K, without spin–orbit coupling. The plasma frequency is Drude's, unscreened. All electrons are taken to have one mean free path λ, which isn't calculated. Correlations that make electrons heavier are left out."], "values": {"plasma_frequency_eV": 3.37, "rms_fermi_velocity_1e5_m_per_s": 3.47, "resistivity_times_mean_free_path_1e-16_ohm_m2": 17.5, "lowest_plasma_frequency_eV": 2.63, "highest_plasma_frequency_eV": 3.9, "resistivity_times_mean_free_path_along_best_axis_1e-16_ohm_m2": 13.7, "resistivity_times_mean_free_path_along_worst_axis_1e-16_ohm_m2": 25.9}, "structure": {"cell": {"a": 6.927, "b": 4.058, "c": 10.14}, "sites": [["La", "2a", 0, 0, 0], ["Sc", "2b", 0.5, 0, 0.1143], ["Ni", "2a", 0, 0, 0.2761], ["Ni", "2b", 0.5, 0, 0.8461], ["Al", "4c", 0.2081, 0, 0.7164], ["Al", "4c", 0.3135, 0, 0.3928]], "relaxed_in": "r²SCAN", "starting_structure": "a calculated one from the Open Quantum Materials Database"}, "ground_state": {"method": "r²SCAN", "program": "dft", "energy_above_hull_meV_per_atom": 71, "magnetic_order": "none"}, "notes_on_the_results": {"notes": ["The plasma frequency is 3.90 eV along b, 3.46 along c and 2.63 along a, with a root mean square of 3.37. On their own k-mesh, these sums have 0.64 states per eV and atom at the Fermi level.", "The resistivity times λ is 13.7 × 10⁻¹⁶ Ω m² along b, 16.7 along c and 25.9 along a, with a harmonic mean of 17.5."]}, "run_times": {"this_property": ["r²SCAN single point with band energies (8 atoms, 320 k-points, bands at 102 k-points): 24 s on 4 vCPUs (AMD EPYC).", "r²SCAN single point with band energies, 4 runs (8 atoms, 320 k-points): from 11 s (bands at 264 k-points) to 18 s (bands at 630 k-points) on 16 vCPUs (AMD EPYC), summing to 61 s.", "BoltzTraP2, band interpolation and Boltzmann transport, 3 runs (8 atoms, 5 bands): from 4 s (102 irreducible k-points) to 5 s (630 irreducible k-points) on 4 vCPUs (Intel Xeon), summing to 14 s.", "Together these used 19 vCPU-minutes."]}}